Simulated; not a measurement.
{"formula": "MgGeN2", "space_group": "Cm", "property": "point defect", "of": {"defect": "interstitial N"}, "method": {"name": "r²SCAN supercell at one k-point, searched from several starting structures in PBEsol, corrected for its size, and set against HSE06's band edges", "program": "VASP 6.6.1, with our DFT code for the band edges and the permittivity, and pydefect 0.10.1 for the correction", "known_error": "This sort of defect wasn't checked systematically, but donors' levels deeper than 0.1 eV were 0.4 eV from measured ones on average, and anion vacancies' 0.6 eV, and localised holes were up to 0.8 eV too deep; formation energies were 0.5 eV off for Schottky and Frenkel pairs, nearly all in halides, and a like calculation of neutral oxygen vacancies was 0.8 eV off."}, "notes": ["Charges from +3 to −3 were calculated, in a supercell of 80 atoms whose images lie 10.5 Å apart. There, at one mean-value k-point, away from Γ, VASP relaxed 25 defect structures with PBEsol, and then, with r²SCAN, the best at each charge that the defect held. A relaxation stops, often at its first step in the second functional, once it is predicted to gain under 4 meV more in the first or 8 meV in the second, and that gain is counted. One that runs out of steps may have up to 50 meV left. The size correction (after Kumagai and Oba) uses a static permittivity of 7.8 to 10.1 by axis.", "The remaining notes are on the crystal's structure and ground state.", "The gap in r²SCAN is typically 20 to 30% too narrow, by our tests."], "caution": "Some of these results are doubtful; see the notes after them.", "structure": {"cell": {"a": 10.547, "b": 3.149, "c": 5.738, "beta": 98.56}, "sites": [["Mg", "2a", 0, 0, 0], ["Mg", "2a", 0.2491, 0, 0.7536], ["Ge", "2a", 0.4955, 0, 0.5144], ["Ge", "2a", 0.7463, 0, 0.2661], ["N", "2a", 0.2004, 0, 0.0944], ["N", "2a", 0.4428, 0, 0.7956], ["N", "2a", 0.6728, 0, 0.5405], ["N", "2a", 0.9296, 0, 0.3325]], "relaxed_in": "r²SCAN", "starting_structure": "a calculated one from the Alexandria database"}, "values": {"host_band_gap_eV": 2.76, "stable_charges": [2, 1, 0, -1], "transition_levels": [{"charges": "+2/+1", "above_valence_band_eV": 0.27, "below_conduction_band_eV": 2.49}, {"charges": "+1/0", "above_valence_band_eV": null, "below_conduction_band_eV": null}, {"charges": "0/-1", "above_valence_band_eV": 1.94, "below_conduction_band_eV": 0.82, "kind": "hole localised at the defect"}], "formation_energy_with_fermi_level_at_valence_band_top_eV": {"+3": 3.29, "+2": 2.72, "+1": 2.98, "0": 3.88, "-1": 5.81}, "formation_energy_with_fermi_level_in_mid_gap_eV": 3.88, "growth_for_these_energies": {"chemical_potentials_from_elements_at_0_K_eV": {"N": -0.75}, "in_equilibrium_with": ["elemental Ge", "solid Mg₃N₂ from the Materials Project"]}, "unpaired_electrons": {"+2": 1, "+1": 2, "0": 1, "-1": 0}, "capture_of_a_carrier": {"charge_before": 0, "captures": "electron", "zero_phonon_line_eV": 0.82, "relaxation_energy_eV": 0.68, "mean_phonon_energy_meV": 93, "huang_rhys_factor": 7.3, "classical_barrier_to_nonradiative_capture_eV": 0.01, "emission_peak_if_radiative_eV": null, "emission_width_at_300_K_eV": null}}, "ground_state": {"method": "r²SCAN", "program": "our DFT code", "energy_above_hull_meV_per_atom": 99, "magnetic_order": "none"}, "notes_on_the_results": {"notes": ["Aligned by the mean electrostatic potential, HSE06's valence-band top lies 0.62 eV below r²SCAN's, and its conduction-band bottom 0.19 eV above r²SCAN's, whose gap is 1.94 eV with the supercell's settings. Unless it is said below, a deep level stays put while those edges move, so its depth changes by that edge's shift.", "The level (+1/0) isn't settled, since if the localised hole comes out too deep, it comes out too near the valence band. The crossing (+1/−1) doesn't depend on that, and lies 1.41 eV above the valence-band top. At the level (0/−1) the hole is localised on and around one N (one with 1 Ge and 2 Mg neighbours). Its energy is taken from the orbital that it empties, in the distorted cell with that orbital filled, since r²SCAN would spread it out, and moves with the valence-band top from r²SCAN to HSE06.", "At a charge of −1, it has 1 N at 1.47 Å and 1 Ge at 1.78 Å, and one N atom has moved 0.8 Å away from it. At a charge of +1, with two unpaired electrons and 82% of the atoms' spin on two N, it has 1 N at 1.29 Å. At a charge of +2, with one unpaired electron and 72% of the atoms' spin on two N, it has 1 N at 1.20 Å. At a charge of 0 the defect has the localised hole. 35% of its orbital is on one N, with 35% on another N nearby. The first N's bond to Ge, of 1.78 Å, lengthens by 0.05 Å, and its 2 bonds to Mg, of 2.04 to 2.08 Å, lengthen by between 0.02 and 0.11 Å.", "By these energies the crystal can't form from N₂ at 1000 K and 1 bar (−1.03 eV for N), so the growth that needs the least of that gas is taken, whether or not it is the best. From its element at 0 K, whatever else that would form, it costs 0.75 eV less.", "At a charge of 0 the defect can capture an electron from the conduction-band bottom, which frees 0.82 eV. The atoms then move, by 1.3 amu^½ Å in mass-weighted distance, and give 0.68 eV to phonons, so the emission peaks at 0.14 eV. Of that relaxation, 0.18 eV is the correction for the cell's size, mostly for the ions' polarisation beyond it. The motion and its forces are only those within the cell. By the forces that set off that motion, the phonons' mean energy is 93 meV, and so the Huang–Rhys factor is 7.3. That makes the band 0.60 eV wide at half its height in the cold, and 0.61 eV at 300 K. The two states' parabolas cross 0.01 eV up, which is the classical barrier to capture without light. Any error in HSE06's gap passes into these energies. Stiff modes rule the phonons' mean energy, so the Huang–Rhys factor is a lower bound. By these energies so much of what the capture frees goes to phonons that it would hardly give light, so its peak and width are only for information. In our tests in GaN, this method's emission peaks were 0.15 to 0.9 eV too low.", "That near the valence-band top, and at so high a charge, (+2/+1) may not lie in the gap at all, given the error of the correction for the cell's size.", "By this method a hole also traps itself in the perfect crystal, by 0.17 eV, so no more than the rest of its depth binds it to the defect.", "These numbers aren't settled, and are only for information. Counted from the valence-band top, the runs put the level (+1/0) at 0.89 eV.", "With the Fermi level at the valence-band top, the formation energy is 11.08 eV at a charge of −2 and 14.39 eV at −3. By these runs those charges are never stable, and in a larger cell the defect may not keep them.", "At a charge of +3, where it isn't stable, the last carriers may be the band's own, which only so small a cell holds near the defect. The size correction reaches 2.1 eV, so the energy at a charge of +3 is less sure. The level (+2/+1) lies inside r²SCAN's own valence band, and would leave the gap if it moved with that edge to HSE06's. By this method, the last hole at a charge of +2 is bound hardly more deeply, if at all, than one that traps itself in the perfect crystal, which gains 0.17 eV with its self-interaction avoided. So it may belong or pass to the host, and that charge may not be stable. Each charge's spin was chosen at a k-point that splits degenerate levels, and in PBEsol unless another came close there, so a higher one may be the true one. Only its likeliest places were calculated, so a lower one may have been missed. Only the nearest neighbours are listed, so longer bonds may be left out. HSE06 often makes so wide a gap too narrow, by a few tenths of an eV or, in the widest, by over 2 eV, so levels may lie further from one edge or both than is given, and one just inside the true gap may be missed. The edges' error also passes into the formation energies of charged states, and of those with a shallow or localised carrier.", "The remaining notes are on the crystal's structure and ground state.", "The crystal lies 99 meV per atom above another structure of this formula, one from the Materials Project in space group Pna2_1."]}, "run_times": {"this_property": ["Our DFT code, r²SCAN single point (8 atoms, 96 k-points): 9 s on 4 vCPUs (Intel Xeon).", "Our DFT code, HSE06 single point with band energies (8 atoms, 96 k-points, bands at 2 k-points): 14 min on 16 vCPUs (Intel Xeon).", "Our DFT code, r²SCAN single point with band energies (8 atoms, 225 k-points, bands at 4 k-points): 12 s on 4 vCPUs (Intel Xeon).", "Our DFT code, r²SCAN DFPT Γ-point phonons, permittivity and Born charges with their ground state (8 atoms, 160 k-points, further k-points of its own for the field's response): 42 s on 16 vCPUs (Intel Xeon).", "pydefect, finite-size charge corrections, 34 runs: 1 to 3 s each on 4 vCPUs (AMD EPYC), summing to 71 s.", "Its runs, timed or not, include those on the perfect crystal, and any on an element, but not those behind its hull of competing phases."]}}